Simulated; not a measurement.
{"formula": "BaS", "space_group": "Fm-3m", "property": "point defect", "of": {"defect": "Fe on Ba's site"}, "method": {"name": "r²SCAN+rVV10 supercell at one k-point, searched from several starting structures in PBEsol, corrected for its size, and set against HSE06's band edges", "program": "VASP 6.6.1, with our DFT code for the band edges and the permittivity, and pydefect 0.10.1 for the correction", "known_error": "Twenty-nine levels of Ti to Cu, nearly all in tetrahedral semiconductors, were 0.2 eV from measured ones on average, but both in gaps of over 3.5 eV were 0.8 too high; formation energies were 0.5 eV off for Schottky and Frenkel pairs, nearly all in halides, and a like calculation of neutral oxygen vacancies was 0.8 eV off."}, "notes": ["Charges from +4 to −2 were calculated, in a supercell of 54 atoms whose images lie 13.6 Å apart. There, at one mean-value k-point, away from Γ, VASP relaxed 38 defect structures with PBEsol, and then, with r²SCAN+rVV10, the best at each charge that the defect held. A relaxation stops, often at its first step in the second functional, once it is predicted to gain under 4 meV more in the first or 8 meV in the second, and that gain is counted. One that runs out of steps may have up to 50 meV left. The size correction (after Kumagai and Oba) uses a static permittivity of 12.7.", "An electron that might trap itself beside it wasn't sought. Only the nearest neighbours are listed, so longer bonds may be left out.", "The remaining notes are on the crystal's structure and ground state.", "The gap in r²SCAN+rVV10 is typically 20 to 30% too narrow, by our tests."], "caution": "Some of these results are doubtful; see the notes after them.", "values": {"stable_charges": null, "transition_levels": null, "formation_energy_with_fermi_level_at_valence_band_top_eV": null, "formation_energy_with_fermi_level_in_mid_gap_eV": null}, "structure": {"cell": {"a": 6.392}, "sites": [["Ba", "4a", 0, 0, 0], ["S", "4b", 0.5, 0.5, 0.5]], "relaxed_in": "r²SCAN+rVV10", "starting_structure": "a measured one from the Crystallography Open Database"}, "ground_state": {"method": "r²SCAN+rVV10", "program": "our DFT code", "energy_above_hull_meV_per_atom": 0, "magnetic_order": "none"}, "notes_on_the_results": {"notes": ["The band edges are HSE06's, by our DFT code, 3.1 eV apart. Aligned by the mean electrostatic potential, HSE06's valence-band top lies 0.40 eV below r²SCAN+rVV10's, and its conduction-band bottom 0.31 eV above r²SCAN+rVV10's, whose gap is 2.41 eV with the supercell's settings. Unless it is said below, a deep level stays put while those edges move, so its depth changes by that edge's shift.", "The defect's levels aren't settled, since at a charge of +4 a run didn't finish or didn't settle.", "The study goes on without counting those runs of the defect, so none of the numbers below is settled. As the Fermi level rises through the gap, the defect's charge goes from +3 to +1, then 0, then −1. (+3/+1) lies 0.39 eV above the valence-band top and 2.73 eV below the conduction-band bottom. It takes more than one electron at once (negative U), and there the charge +2 lies 0.35 eV higher. (+1/0) lies 1.00 eV above the valence-band top and 2.12 eV below the conduction-band bottom. (0/−1) lies 2.87 eV above the valence-band top and 0.25 eV below the conduction-band bottom.", "At a charge of 0, with four unpaired electrons and 94% of the atoms' spin on one Fe, it has 3 S at 2.30 Å, where Ba had 6 S at 3.20 Å (of which 3 S are now 4.30 Å away), and lies 1.3 Å off the site. At a charge of −1, with three unpaired electrons and 96% of the atoms' spin on one Fe, it has 3 S at 2.37 Å, where Ba had 6 S at 3.20 Å (of which 3 S are now 4.35 to 4.39 Å away), and lies 1.4 Å off the site. At a charge of +1, with five unpaired electrons and 85% of the atoms' spin on one Fe, it has 3 S at 2.24 Å, where Ba had 6 S at 3.20 Å (of which 3 S are now 3.98 Å away), and lies 1.0 Å off the site. At a charge of +3, with five unpaired electrons and 85% of the atoms' spin on one Fe, it has 5 S at 2.32 to 2.65 Å, where Ba had 6 S at 3.20 Å (of which 1 S is now 4.13 Å away), and lies 0.9 Å off the site, and 2 S atoms have moved 1.2 to 1.5 Å towards the defect's site, and two S have formed a bond of 2.11 Å.", "Formation energy, not settled: 1.67 eV with the Fermi level in mid-gap (−0.10 eV at the valence-band top and 1.43 eV at the conduction-band bottom), under the conditions of growth that favour the defect most, with chemical potentials, counted from the elements at 0 K, of 0.00 eV for Fe and −3.59 eV for Ba, in equilibrium with elemental Fe and solid Ba₇Fe₆S₁₄ from the Materials Project. Where the energy is below zero, the defect would form until it had moved the Fermi level.", "At a charge of +1 the defect can capture an electron from the conduction-band bottom, which frees 2.12 eV. Its luminescence isn't settled, since its levels aren't, so these numbers are only for information. The atoms then move, by 3.5 amu^½ Å in mass-weighted distance, and give 0.65 eV to phonons, so the emission peaks at 1.47 eV. Of that relaxation, 0.24 eV is the correction for the cell's size, mostly for the ions' polarisation beyond it. The motion and its forces are only those within the cell. By the forces that set off that motion, the phonons' mean energy is 29 meV, and so the Huang–Rhys factor is 23. That makes the band 0.32 eV wide at half its height in the cold, and 0.45 eV at 300 K. The two states' parabolas cross 0.83 eV up, which is the classical barrier to capture without light. Any error in HSE06's gap passes into these energies.", "At a charge of +4 and +2 at least one starting structure didn't settle, or rearranged the whole cell, and is left out. Where Fe has a partly filled d or f shell, its levels are less sure, since r²SCAN misplaces such a shell."]}, "run_times": {"this_property": ["Our DFT code, r²SCAN single point, 2 runs (2 atoms): 4 s (5×5×5 k-mesh) and 4 s (8×8×8 k-mesh) on 4 vCPUs (AMD EPYC).", "Our DFT code, r²SCAN single point with band energies, 3 runs (2 atoms, 5×5×5 k-mesh): from 3 s (bands at 6 k-points) to 5 s (bands at 47 k-points) on 4 vCPUs (AMD EPYC), summing to 12 s.", "Our DFT code, HSE06 single point with band energies (2 atoms, 5×5×5 k-mesh, bands at 2 k-points): 10 s on 16 vCPUs (Intel Xeon).", "Our DFT code, r²SCAN single point with band energies (2 atoms, 7×7×7 k-mesh, bands at 4 k-points): 4 s on 4 vCPUs (Intel Xeon).", "Our DFT code, r²SCAN DFPT Γ-point phonons, permittivity and Born charges with their ground state (2 atoms, 6×6×6 k-mesh, further k-points of its own for the field's response): 11 s on 4 vCPUs (Intel Xeon).", "pydefect, finite-size charge corrections, 37 runs: 1 to 4 s each on 4 vCPUs, summing to 76 s.", "Its runs, timed or not, include those on the perfect crystal, and any on an element, but not those behind its hull of competing phases."]}}